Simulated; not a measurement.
{"formula": "Mg5NpN5", "space_group": "C2/m", "property": "electric field gradients and quadrupole couplings", "method": {"name": "r²SCAN", "program": "dft", "known_error": "In our tests on 74 crystals, none a known magnet or with a U, 83 quadrupole couplings lay typically 10% from the measured ones, but small ones can be far off, and in four salts with nearly degenerate d orbitals Fe's Mössbauer splittings were mostly 1.6 to 3 times too large."}, "notes": ["The gradients are for atoms at rest. Vzz is the tensor's principal value of largest size. A coupling is the size of eQVzz/h, for the isotope's tabulated quadrupole moment Q (Stone, IAEA, INDC(NDS)-0833, 2021). A site's number counts its element's sites in the structure's order.", "Spin–orbit coupling is left out, which can move the gradients at and beside Np. In our tests it moved some heavy elements' by next to nothing, and Bi's in Bi₂Se₃ by over half.", "The gradients are those of the magnetic state, whose order, uneven filling of the orbitals or slight distortion can give a site a gradient or an asymmetry that the structure's symmetry forbids. Where it makes a site's atoms differ, the largest is given. An NQR line leaves out the hyperfine field of that order, which would split it.", "The remaining notes are on the crystal's structure and ground state.", "A partly filled 5f shell has several states in r²SCAN, and a calculation can end in one that is up to 0.1 eV per atom above the lowest, with another gap and another ranking of the magnetic orders.", "The ground state's moments on neptunium are the spins alone, without the orbital moments that spin–orbit coupling brings. The real moments on neptunium, and their order, may be quite different, or they may vanish.", "r²SCAN puts the filled 5f levels of neptunium too high and the empty ones too low, so the real gap may be much wider than r²SCAN's.", "With spin–orbit coupling a gap in r²SCAN is usually too narrow, so it needn't be nearer the real one than the gap without.", "r²SCAN can choose the wrong magnetic order, or give one to a crystal that really has none."], "caution": "Some of these results are doubtful; see the notes after them.", "values": {"sites": {"Mg1": {"Vzz_1e21_V_per_m2": 3.37, "asymmetry": 0.51, "isotope": "25Mg", "quadrupole_coupling_size_MHz": 16.2, "highest_NQR_line_MHz": 4.65}, "Mg2": {"Vzz_1e21_V_per_m2": 1.2, "asymmetry": 0.15, "isotope": "25Mg", "quadrupole_coupling_size_MHz": 5.76, "highest_NQR_line_MHz": 1.72}, "Mg3": {"Vzz_1e21_V_per_m2": 1.26, "asymmetry": 0.16, "isotope": "25Mg", "quadrupole_coupling_size_MHz": 6.09, "highest_NQR_line_MHz": 1.82}, "Np": {"Vzz_1e21_V_per_m2": null}, "N1": {"Vzz_1e21_V_per_m2": -0.97, "asymmetry": 0.9, "Vzz_axis": "along b (towards a neighbouring Np)", "isotope": "14N", "quadrupole_coupling_size_MHz": 0.479, "highest_NQR_line_MHz": 0.467}, "N2": {"Vzz_1e21_V_per_m2": 1.04, "asymmetry": 0.77, "Vzz_axis": "along b (towards a neighbouring Mg)", "isotope": "14N", "quadrupole_coupling_size_MHz": 0.513, "highest_NQR_line_MHz": 0.484}, "N3": {"Vzz_1e21_V_per_m2": -1.03, "asymmetry": 0.16, "Vzz_axis": "at 19° to its shortest bond (to Mg)", "isotope": "14N", "quadrupole_coupling_size_MHz": 0.507, "highest_NQR_line_MHz": 0.4}}}, "structure": {"cell": {"a": 10.067, "b": 4.451, "c": 6.254, "beta": 108.74}, "sites": [["Mg", "2a", 0, 0, 0], ["Mg", "4i", 0.312, 0, 0.1649], ["Mg", "4i", 0.3258, 0, 0.656], ["Np", "2c", 0, 0, 0.5], ["N", "2d", 0, 0.5, 0.5], ["N", "4i", 0.1535, 0, 0.3316], ["N", "4i", 0.1645, 0, 0.8252]], "relaxed_in": "r²SCAN", "starting_structure": "a calculated one from the Alexandria database"}, "ground_state": {"method": "r²SCAN", "program": "dft", "energy_above_hull_meV_per_atom": 44, "magnetic_order": "antiferromagnetic"}, "notes_on_the_results": {"notes": ["In 10²¹ V/m², Vzz comes out as +3.06 (asymmetry 0.83) at Np. That isn't given as a value, since the f shell may be partly filled, and this calculation can't be relied on for which of its orbitals are filled.", "By Löwdin's projections, N1's p orbital along the axis of Vzz holds 1.35 electrons, and the two across it 1.51 each on average; N2's p orbital along the axis of Vzz holds 1.55 electrons, and the two across it 1.54 each on average; N3's p orbital along the axis of Vzz holds 1.51 electrons, and the two across it 1.56 each on average. These counts move charge from anions to cations, so they compare only between sites with like neighbours, and to about 0.03 electron. In our tests an imbalance of under 0.2 electron followed the gradient poorly.", "Where the asymmetry is near 1, Vzz's sign and axis say little."]}, "run_times": {"this_property": ["r²SCAN single point with electric field gradients (22 atoms, 160 k-points, spin-polarised): 89 s on 16 vCPUs (Intel Xeon).", "r²SCAN single point (22 atoms, 160 k-points, spin-polarised): 98 s on 16 vCPUs (Intel Xeon).", "Together these used 50 vCPU-minutes."]}}